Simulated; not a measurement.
{"formula": "Ba4Mn2O7", "space_group": "Cmce", "property": "effective masses", "method": {"name": "r²SCAN+U without spin–orbit coupling or phonons, as the bare bands' conductivity masses, averaged over each edge's carriers at 300 K", "program": "The DFT code and BoltzTraP2 26.3.1"}, "notes": ["A carrier's mass is the harmonic mean over directions.", "The distance to the next band is the least at one k-point, among the states within 0.1 eV of the edge.", "The moments are held in their order, which a real crystal may have lost at 300 K. Another order, even of nearly the same energy, can halve or double a heavy mass.", "Values are capped at 50 mₑ. A heavier mass is only rough, and the interpolation's noise can make it far too light.", "These masses can depend strongly on the U, and with the same U two codes differed by a quarter in one of our tests. Real carriers in such a crystal may hop as small polarons, which are left out.", "Coordinates of k are in the reciprocal axes of the conventional cell.", "The remaining notes are on the crystal's structure and ground state.", "In our tests on oxides, the gap in r²SCAN with a U missed measured ones by 0.5 eV on average, and was about as often too wide as too narrow.", "r²SCAN+U can choose the wrong magnetic order, or give one to a crystal that really has none."], "caution": "Some of these results are doubtful; see the notes after them.", "structure": {"cell": {"a": 13.134, "b": 5.714, "c": 11.303}, "sites": [["Ba", "16g", 0.1457, 0.2384, 0.1271], ["Mn", "8f", 0, 0.2398, 0.8714], ["O", "4a", 0, 0, 0], ["O", "8f", 0, 0.0011, 0.2672], ["O", "16g", 0.148, 0.2354, 0.384]], "relaxed_in": "r²SCAN+U (U = 1.7 eV on Mn)", "starting_structure": "a guess, made by putting other elements into another crystal's structure, and relaxing or resizing it with learned potentials"}, "values": {"electron_mass_mₑ": 3.6, "electron_masses_by_direction_mₑ": {"along b": 2.5, "along a": 3.2, "along c": 9.7}, "electron_density_of_states_mass_mₑ": 4.4, "effective_density_of_conduction_states_at_300_K_per_cm3": 2.3e+20, "conduction_bottom_at": "near k = (1, 0, 0.32)", "distance_to_the_next_conduction_band_of_its_spin_eV": 0.0, "hole_mass_mₑ": 3.7, "hole_masses_by_direction_mₑ": {"along b": 1.3, "along a": "over 50", "along c": "over 50"}, "hole_density_of_states_mass_mₑ": 6.9, "effective_density_of_valence_states_at_300_K_per_cm3": 4.5e+20, "valence_top_at": "near k = (0.5, 0, 0.5)", "distance_to_the_next_valence_band_of_its_spin_eV": 0.21}, "ground_state": {"method": "r²SCAN+U", "program": "dft", "energy_above_hull_meV_per_atom": 0, "magnetic_order": "antiferromagnetic"}, "notes_on_the_results": {"notes": ["Holes, whose edge lies at a point near k = (0.5, 0, 0.5): 1.26 mₑ along b, 68 along a and 100 along c, with a harmonic mean of 3.67. Their density-of-states mass, with all bands and valleys, is 6.87 mₑ. At the edge's own wavevector, the next band of its spin lies 0.39 eV lower. Among the states within 0.1 eV of the edge, that vertical distance falls to about 0.21 eV.", "HSE06 puts the conduction bottom at zone-boundary point k = (1, 0, 0), so the electrons' masses may differ from these."], "on_the_method": {"known_error": "We have no test on magnets or on bands as narrow as its electrons' and holes', whose masses depend strongly on the functional and the U, and whose real carriers often hop as small polarons."}}, "run_times": {"this_property": ["r²SCAN+U single point with band energies, 6 runs (26 atoms, 120 k-points, spin-polarised): from 40 s (bands at 2 k-points) to 3.4 min (bands at 320 k-points) on 16 vCPUs (AMD EPYC), summing to 13 min.", "BoltzTraP2, band interpolation and Boltzmann transport (26 atoms, 14 bands, 438 irreducible k-points): 5 s on 4 vCPUs (AMD EPYC).", "Together these used 3.4 vCPU-hours."]}}